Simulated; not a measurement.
{"formula": "Zn2MnS3", "space_group": "Cc", "property": "orbital make-up of the electronic states", "method": {"name": "r²SCAN, with Löwdin's projections of the states", "program": "our DFT code", "known_error": "In our tests on 61 crystals, our DFT code and VASP agreed within 0.05 eV on a centre and 1 point on a share nine times in ten, but another choice of orbitals often changes a share by 10 to 60% of itself, and typically moves a centre by 0.1 eV, or by 0.3 for an early metal's d and 0.7 for a metal's p."}, "notes": ["Our DFT code projects the states on free atoms' orbitals, made orthogonal by Löwdin's method, and our own script averages over energy, so counts and shares are approximate.", "A shell's centre is the mean energy of the middle 80% of its filled states, over all its element's atoms, and its marks are the means around their 10% and 90% points. Its count includes its share of the bonds, so a formally empty shell has one too.", "In our tests against measurement (in arXiv:1505.05245 and arXiv:2007.11150), r²SCAN put the d states of Zn and Cd 1.6 to 3.2 eV too high.", "Energies are from the valence-band top, and states are counted down to −12 eV, or −17 for Zn 3d and S 3p. A shell may have gaps between its marks, so its centre is a mean and needn't be a level. Weight in a distant band can pull a mark far out, and the centre too.", "The shares of the highest filled and the lowest empty state are means over any states that are degenerate with them. Those within 0.3 eV can differ, since a flatter band nearby can outweigh that state.", "The rest of the states lies in shells that aren't named, such as most elements' outer s, or in no orbital, as between the atoms. At the lowest empty state it is so large that the named shells are a poor description. Most metals' empty p shells aren't projected on, so their neighbours' counts and shares take in part of that weight.", "The remaining notes are on the crystal's structure and ground state.", "r²SCAN can choose the wrong magnetic order, or give one to a crystal that really has none."], "caution": "The crystal's structure or ground state is in some doubt; see the notes after the results.", "structure": {"cell": {"a": 6.68, "b": 11.579, "c": 6.645, "beta": 109.29}, "sites": [["Zn", "4a", 0.0001, 0.0836, -0.0002], ["Zn", "4a", 0, 0.2475, 0.5], ["Mn", "4a", 0.501, 0.083, 0.4997], ["S", "4a", 0.1185, 0.0822, 0.3723], ["S", "4a", 0.1286, 0.2463, 0.8732], ["S", "4a", 0.1298, 0.412, 0.3804]], "relaxed_in": "r²SCAN", "starting_structure": "a calculated one from the Alexandria database"}, "values": {"filled_shells": {"Zn 3d": {"electrons_per_atom": 10.0, "centre_eV": -6.31, "lower_mark_eV": -6.6, "upper_mark_eV": -5.4}, "Mn 3d": {"electrons_per_atom": 5.3, "centre_eV": -2.22, "lower_mark_eV": -3.8, "upper_mark_eV": -0.5}, "S 3p": {"electrons_per_atom": 5.2, "centre_eV": -2.77, "lower_mark_eV": -5.5, "upper_mark_eV": -0.8}}, "shares_within_0.3_eV_of_the_valence_band_top_percent": {"S 3p": 63, "Mn 3d": 30, "Zn 3d": 3, "the rest": 4}, "shares_within_0.3_eV_of_the_conduction_band_bottom_percent": {"Mn 3d": 71, "S 3p": 4, "the rest": 25}, "shares_of_the_highest_filled_state_percent": {"S 3p": 65, "Mn 3d": 28, "Zn 3d": 4, "the rest": 3}, "shares_of_the_lowest_empty_state_percent": {"S 3p": 2, "Mn 3d": 1, "the rest": 97}}, "ground_state": {"method": "r²SCAN", "program": "our DFT code", "energy_above_hull_meV_per_atom": 13, "magnetic_order": "antiferromagnetic"}, "notes_on_the_results": {"notes": ["The remaining notes are on the crystal's structure and ground state.", "Without a U, the gap in r²SCAN of a compound with moments on an open d shell can be several times too narrow."]}, "run_times": {"this_property": ["Our DFT code, r²SCAN single point with density of states (24 atoms, 48 k-points, 405-point k-mesh for the density of states, spin-polarised): 6.6 min on 16 vCPUs (AMD EPYC)."]}}